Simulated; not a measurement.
{"formula": "ScFe2RuC", "space_group": "P4/mmm", "property": "magnetic ground state among collinear orders", "method": {"name": "r²SCAN", "program": "dft", "known_error": "On metals of V to Ni other than oxides and halides in our tests, it told rightly whether a magnet has a net moment or is an antiferromagnet in 82 of 96, made strong magnets' net moments 14% too large on average, and gave moments to 13 of 22 that have no magnetic order. Its competing phases and elements may have used any of our builds. Put on one zero, their energies agreed within 0.13 meV per atom in nine of ten, but about one magnetic run in fifty ended in another state."}, "notes": ["The moments are spins alone, and a site's is that within a sphere whose radius is about 0.4 of its atom's shortest bond.", "r²SCAN puts the magnetic metals Cr, Fe and Co too low in energy beside many of their compounds, so one that has been made can seem unstable, most of all where that element is among its competing phases.", "Plain r²SCAN's moments in the antiferromagnetic metals that we tested were about right where the measured ones are large, but 1 to 2 μB too high where those are about 2 μB or less. Plain r²SCAN also gives moments, small or large, to many metals that have no magnetic order."], "caution": "Some of these results are doubtful; see the notes after them.", "values": {"magnetic_order": "antiferromagnetic", "kind_of_order_is_decided_in_this_method": true, "net_moment_μB_per_formula_unit": 0.0, "site_moments_μB": {"Fe": [2.0, -2.0]}, "list_of_orders": [{"order": "the ground state's order (spins opposed in all of the Fe–Fe pairs at 2.73 Å, none of the other Fe–Fe pairs at 3.86 Å and all of the Fe–Fe pairs at 4.12 Å)", "energy_meV_per_magnetic_atom": -105}, {"order": "spins opposed in none of the Fe–Fe pairs at 2.73 Å, none of the other Fe–Fe pairs at 3.86 Å and all of the Fe–Fe pairs at 4.12 Å", "energy_meV_per_magnetic_atom": -13.5}, {"order": "spins opposed in half of the Fe–Fe pairs at 2.73 Å, all of the other Fe–Fe pairs at 3.86 Å and none of the Fe–Fe pairs at 4.12 Å", "energy_meV_per_magnetic_atom": -2.9}, {"order": "parallel spins", "energy_meV_per_magnetic_atom": 0}]}, "structure": {"cell": {"a": 3.914, "c": 4.056}, "sites": [["Sc", "1a", 0, 0, 0], ["Fe", "2e", 0, 0.5, 0.5], ["Ru", "1c", 0.5, 0.5, 0], ["C", "1d", 0.5, 0.5, 0.5]], "relaxed_in": "r²SCAN", "starting_structure": "a calculated one from the Alexandria database"}, "ground_state": {"method": "r²SCAN", "program": "dft", "energy_above_hull_meV_per_atom": 145}, "notes_on_the_results": {"notes": ["By their coarse meshes of k-points, the list's energies can be several meV off.", "Spins are opposed in all of the Fe–Fe pairs at 2.77 Å and in none at 3.91 Å.", "This is the lowest state found from 14 collinear starts. The list's distances and energies, per Fe, are from rougher runs with fewer k-points, on the structure relaxed from parallel spins. With the two compared states relaxed and with the full k-points, this state lies 122 meV per Fe below parallel spins. The list leaves out further states, from +16.3 up."]}}